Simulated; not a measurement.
{"formula": "Na3BaSr2Sb3", "space_group": "Amm2", "property": "Bader charges", "method": {"name": "r²SCAN+rVV10, with Bader's analysis of the density", "program": "our DFT code", "known_error": "In our tests on over 100 crystals, our DFT code's and VASP's mean charges of an element differed by 0.01 e in the median, and by about 0.3 e at most, in perchlorates, where our DFT code's match a calculation with all the electrons."}, "notes": ["Sites are numbered by element in the order of the structure's list, and are given only where an element's atoms differ by 0.05 e or more.", "A Bader charge is not an oxidation state: in a salt it's usually smaller, and in an alloy it also counts how the atoms share the space.", "Our own script averages the atoms' charges, and gives any maximum of the density on a bond between two like atoms of a non-metal or metalloid to those atoms.", "The values leave out spin–orbit coupling.", "The remaining notes are on the crystal's structure and ground state.", "The gap in r²SCAN+rVV10 is typically 20 to 30% too narrow, by our tests.", "With spin–orbit coupling a gap in r²SCAN+rVV10 is usually too narrow, so it needn't be nearer the real one than the gap without."], "structure": {"cell": {"a": 4.913, "b": 14.52, "c": 8.222}, "sites": [["Na", "2a", 0, 0, 0], ["Na", "4d", 0, 0.1205, 0.3606], ["Ba", "2b", 0.5, 0, 0.6646], ["Sr", "4e", 0.5, 0.2083, 0.0353], ["Sb", "2b", 0.5, 0, 0.2338], ["Sb", "4d", 0, 0.1714, 0.7443]], "relaxed_in": "r²SCAN+rVV10", "starting_structure": "a calculated one from the Open Quantum Materials Database"}, "values": {"mean_charges_e": {"Na": 0.77, "Ba": 1.24, "Sr": 1.39, "Sb": -2.11}, "charges_of_unlike_sites_e": {"Sb1": -2.16, "Sb2": -2.09}, "mean_basin_volumes_Å3": {"Na": 10.7, "Ba": 31.4, "Sr": 23.2, "Sb": 61.2}}, "ground_state": {"method": "r²SCAN+rVV10", "program": "our DFT code", "energy_above_hull_meV_per_atom": 1, "magnetic_order": "none"}, "run_times": {"this_property": ["Our DFT code, r²SCAN+rVV10 single point with Bader charges (9 atoms, 144 k-points): 77 s on 4 vCPUs (Intel Xeon)."]}}